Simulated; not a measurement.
{"formula": "Nb6Al7", "space_group": "R-3m", "property": "optical response and colour of a metal", "method": {"name": "r²SCAN", "program": "dft", "known_error": "In our tests on 21 metals, its reflectance near 633 nm missed the measured one by 4 percentage points in the median, but by 19 to 28 in copper, TiN and AuAl₂, and in an earlier test by 38 in VN."}, "notes": ["The spectrum is that of independent particles, without local fields or spin–orbit coupling. The free electrons' damping isn't calculated, but taken as 0.1 eV. The transitions between bands are smeared by 0.1 eV, and their lifetimes, which would smooth peaks and dips, are left out.", "A reflectance is a flat surface's at normal incidence, and the colour is that of its mirror reflection in daylight. They and ε are means over polarisations. The film is free-standing and has that mean ε, and the sunlight is AM1.5G. The sphere is far smaller than the wavelength, and a value for a range is a mean over photon energy.", "The lowest plasmon is taken as the first energy at which ε₁ rises through zero with an ε₂ under 2, or under 5 if that zero is sharp. The strongest peak of energy loss can lie far higher. Over 8 eV ε₁ often grazes zero, so the plasmon can be many eV wide, and another zero could have counted. Its energy hasn't been tested against measurement."], "values": {"unscreened_plasma_energy_of_free_electrons_eV": 3.42, "least_unscreened_plasma_energy_over_polarisations_eV": 3.25, "polarisation_of_plasmon_and_onset": "none, as they are those of the mean ε", "lowest_plasmon_eV": 18.42, "interband_onset_eV": null, "reflectance_percent": {"450 nm": 52, "550 nm": 55, "633 nm": 56, "650 nm": 57}, "permittivity_at_633_nm": {"ε1": 0.39, "ε2": 25}, "interband_ε2": {"0.5 eV": 66, "0.75 eV": 44, "1 eV": 41, "1.25 eV": 37, "1.5 eV": 31, "2 eV": 25, "3 eV": 18, "5 eV": 11}, "colour_CIELAB": {"L*": 79, "a*": 0, "b*": 2, "C*": 2}, "sunlight_absorbed_by_an_opaque_piece_percent": 40, "daylight_through_a_10_nm_film_percent": 20, "width_of_hyperbolic_range_eV": 0.0, "absorption_of_a_small_sphere_in_water_um2_per_um3": {"400 to 700 nm": 13, "700 to 1350 nm": 4.3}, "mean_interband_ε2_from_800_to_2500_nm": 42}, "structure": {"cell": {"a": 5.165, "c": 27.448}, "sites": [["Nb", "6c", 0, 0, 0.1661], ["Nb", "6c", 0, 0, 0.3521], ["Nb", "6c", 0, 0, 0.4549], ["Al", "3a", 0, 0, 0], ["Al", "18h", 0.1643, 0.8357, 0.7451]], "relaxed_in": "r²SCAN", "starting_structure": "a guess, made by putting other elements into another crystal's structure, and relaxing or resizing it with learned potentials"}, "ground_state": {"method": "r²SCAN", "program": "dft", "energy_above_hull_meV_per_atom": 25, "magnetic_order": "none"}, "notes_on_the_results": {"notes": ["The free electrons' plasma energy is 3.42 eV (3.5 across c and 3.2 along c). The mean ε₁ first rises through zero at 0.86 eV, but with an ε₂ of 44 that is too damped to count as a plasmon. The lowest zero that is sharp, or has little loss, is the plasmon at 18.42 eV.", "The mean ε₂ of the transitions between bands is already over 1 at 0.3 eV, the lowest energy that is looked at, so no onset is given. A clear window, in which it stays under 1 just above the plasmon, is looked for only where the plasmon lies under 5 eV.", "At 633 nm, by axis, ε is 2.0 + 21i across c and −2.8 + 33i along c. Depending on the polarisation, it reflects 53% across c and 63% along c, a contrast of 9 points by the unrounded values.", "The absorption of a small sphere of it in water has no strong, clear peak between 0.5 and 5 eV, but rises to 43 μm² per μm³ by 5 eV. The sphere's plasmon needs ε₁ near −3.5 and a small ε₂.", "From 1.80 eV to 3.52 eV, ε₁ is negative for one polarisation and positive for another, and that is the widest of several such stretches. But to count as hyperbolic it has to be larger in size than ε₂ in both, and no such range is 0.05 eV wide. Within that stretch it comes nearest at 2.36 eV, where ε is 2.6 + 20i across c and −5.3 + 22i along c."]}, "run_times": {"this_property": ["r²SCAN single point with independent-particle optics (13 atoms, 338 k-points, 169-point k-mesh for the optics, 145 bands, k·p interpolation between the k-points): 54 s on 4 vCPUs (AMD EPYC)."]}}